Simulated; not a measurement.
{"formula": "LaHoS3", "space_group": "P2_1/m", "property": "relaxed structure and formation energy", "method": {"name": "r²SCAN", "program": "our DFT code", "known_error": "On compounds of trivalent lanthanides with 4f in the core in our tests, it missed measured volumes by 1.5% and five formation enthalpies by 0.1 eV per atom on average. Its competing phases and elements may have used any of our builds. Put on one zero, their energies agreed within 0.13 meV per atom in nine of ten, but about one magnetic run in fifty ended in another state."}, "notes": ["A learned potential took the relaxation's first steps, and DFT finished it. No distortion of lower symmetry was looked for, except any that an order of spins or orbitals brings, so the crystal may be unstable against one.", "The hull is built from a list of measured and predicted phases of these elements, in the same method. Most of those were relaxed by a learned potential and then loosely by DFT, which in a few left the potential's cell as it was.", "A label such as La1 counts that element's sites, in the structure's order.", "The formation energy is relative to double hcp La, hcp Ho (taken without spin, though weak 5d moments would lower that metal by about 20 meV per atom in r²SCAN with 4f frozen) and orthorhombic S₈.", "Ho is calculated as trivalent, with its 4f electrons held in the core, so their moment and levels are left out. Its PAW file is pslibrary's, regenerated with an added f projector that was set by agreement with VASP.", "Holding 4f in the core leaves false steps in formation energy from one lanthanide to the next. The energy above the hull mostly cancels these steps. A frozen 4f shell overstates the lanthanides' contraction. In our r²SCAN tests against measured cells, insulators' volumes were typically 2% too large with Pr or Nd and 1 to 2% too small with Dy to Tm, against 0.5% too large with Y, La or Lu."], "caution": "Some of these results are doubtful; see the notes after them.", "structure": {"cell": {"a": 11.103, "b": 4.013, "c": 21.688, "beta": 101.3}, "sites": [["La", "2e", 0.0914, 0.25, 0.3647], ["La", "2e", 0.1999, 0.25, 0.0365], ["La", "2e", 0.3094, 0.25, 0.2336], ["La", "2e", 0.6983, 0.25, 0.2663], ["Ho", "2e", 0.0291, 0.25, 0.85], ["Ho", "2e", 0.1806, 0.25, 0.5464], ["Ho", "2e", 0.4468, 0.25, 0.9166], ["Ho", "2e", 0.5223, 0.25, 0.5872], ["S", "2e", 0.0365, 0.25, 0.2296], ["S", "2e", 0.1249, 0.25, 0.6626], ["S", "2e", 0.2541, 0.25, 0.8243], ["S", "2e", 0.3647, 0.25, 0.4645], ["S", "2e", 0.4548, 0.25, 0.1343], ["S", "2e", 0.493, 0.25, 0.7195], ["S", "2e", 0.6429, 0.25, 0.0138], ["S", "2e", 0.6575, 0.25, 0.402], ["S", "2e", 0.7474, 0.25, 0.6725], ["S", "2e", 0.7948, 0.25, 0.8649], ["S", "2e", 0.9137, 0.25, 0.5354], ["S", "2e", 0.9423, 0.25, 0.0571]], "relaxed_in": "r²SCAN", "before_relaxation": {"source": "a calculated one from the Materials Project", "space_group": "P2_1/m", "cell": {"a": 11.101, "b": 4.011, "c": 21.676, "beta": 101.31}, "sites": [["La", "2e", 0.0917, 0.25, 0.3646], ["La", "2e", 0.2, 0.25, 0.0364], ["La", "2e", 0.3095, 0.25, 0.2333], ["La", "2e", 0.6983, 0.25, 0.2661], ["Ho", "2e", 0.0292, 0.25, 0.8501], ["Ho", "2e", 0.1805, 0.25, 0.5466], ["Ho", "2e", 0.4471, 0.25, 0.9166], ["Ho", "2e", 0.5224, 0.25, 0.5872], ["S", "2e", 0.0366, 0.25, 0.2295], ["S", "2e", 0.1246, 0.25, 0.6628], ["S", "2e", 0.2542, 0.25, 0.8246], ["S", "2e", 0.3651, 0.25, 0.4644], ["S", "2e", 0.4543, 0.25, 0.1341], ["S", "2e", 0.4929, 0.25, 0.7201], ["S", "2e", 0.643, 0.25, 0.0137], ["S", "2e", 0.6577, 0.25, 0.4019], ["S", "2e", 0.7474, 0.25, 0.6728], ["S", "2e", 0.7951, 0.25, 0.865], ["S", "2e", 0.9132, 0.25, 0.5354], ["S", "2e", 0.9424, 0.25, 0.0568]]}}, "values": {"formation_energy_eV_per_atom": -2.48, "energy_above_hull_meV_per_atom": 0, "band_gap_eV": 1.07, "gap_is_direct": true, "least_direct_gap_eV": 1.07, "density_g_per_cm3": 5.61, "volume_Å3_per_atom": 23.69, "magnetic_order_without_4f_moments": "none", "dimensions_of_bonding": 3, "is_polar": false, "nearest_neighbours_Å": {"Ho–S": 2.63, "La–S": 2.87}, "neighbours": {"La1 and La2": "8 S at 2.87 to 3.36 Å", "La3": "8 S at 2.93 to 3.01 Å", "La4": "8 S (7 at 2.93 to 3.06 and 1 at 3.53 Å) [1 more S at 3.99 Å]", "Ho1 and Ho3": "6 S at 2.63 to 2.82 Å [HoS₆ octahedron, angles 84 to 100°]", "Ho2": "7 S at 2.71 to 2.96 Å", "Ho4": "7 S at 2.72 to 2.95 Å", "S1 and S3": "2 Ho at 2.63 to 2.66 Å and 2 La at 2.87 to 3.01 Å", "S2, S6, S9 and S10": "1 Ho at 2.68 to 2.95 Å and 4 La at 2.91 to 3.10 Å", "S4 and S8": "4 Ho at 2.72 to 2.96 Å and 1 La at 3.06 to 3.36 Å", "S5": "2 Ho at 2.63 Å (100° apart) and 3 La (1 at 2.93, 1 at 3.19 and 1 at 3.53 Å)", "S7": "3 Ho (1 at 2.72 and 2 at 2.81 Å) and 2 La at 3.00 Å", "S11": "3 Ho (2 at 2.75 and 1 at 2.93 Å) and 2 La at 2.96 Å", "S12": "2 Ho at 2.82 Å and 3 La (1 at 2.98 and 2 at 3.06 Å)"}, "shortest_distances_of_other_pairs_Å": {"Ho–Ho": 3.72, "La–Ho": 3.87}, "lowest_mixture_of_other_formulas": [{"formula": "LaHo3S6", "space_group": "P2_1/m", "share_of_atoms": 0.667, "formation_energy_eV_per_atom": -2.458, "structure_is_from": "the Materials Project"}, {"formula": "La2S3", "space_group": "Pnma", "share_of_atoms": 0.333, "formation_energy_eV_per_atom": -2.517, "structure_is_from": "the Materials Project"}], "energy_above_that_mixture_meV_per_atom": -2}, "notes_on_the_results": {"notes": ["Through its 8 S, each La shares faces with 3 to 5 La and 0 to 1 Ho, edges with 0 to 2 La and 4 to 6 Ho, and corners with 3 to 6 La and 2 to 5 Ho. Through its 6 to 7 S, each Ho shares faces with 0 to 1 La and 0 to 1 Ho, edges with 4 to 6 La and 2 to 4 Ho, and corners with 1 to 6 La and 1 to 4 Ho.", "Learned potentials relaxed some other structures of this formula and put them higher, and DFT didn't calculate them, so one may still be lower. The nearest is in space group Pnma, and is estimated to lie about 10 meV per atom higher.", "The relaxed crystal is itself among the listed phases, one from the Materials Project, and the Materials Project or the COD lists a sample in its space group.", "No moments survive from a start with parallel spins.", "The band gap is direct, at Γ.", "At its size, the gap in r²SCAN is typically 20 to 40% too narrow, by our tests, and can be under half the real one."]}, "run_times": {"relaxation_and_ground_state": ["The learned potential PET-OMat, first guess at the structure, which DFT may not use (40 atoms): 16 s on 4 vCPUs (AMD EPYC).", "Our DFT code, r²SCAN single point, 2 runs (40 atoms): 16 s (12 k-points, spin-polarised) and 23 s (48 k-points) on 16 vCPUs (AMD EPYC).", "Our DFT code, r²SCAN relaxation (40 atoms, 24 k-points, 6 steps): 32 s on 16 vCPUs (AMD EPYC).", "Our DFT code, r²SCAN single point with band energies, 2 runs (40 atoms, 10 k-points): 12 s (bands at 5 k-points) and 38 s (bands at 42 k-points) on 16 vCPUs (AMD EPYC).", "Together these used 33 vCPU-minutes."]}}